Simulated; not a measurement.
{"defect": "a dangling bond on Si, backed by one Ge, one O and one Si", "passivant": "Cl", "place": "0.4 Å into the Si₀.₅Ge₀.₅ from interface 4, the lower (001) face of Si₀.₅Ge₀.₅ under SiO₂", "stack": "HfO₂/SiO₂ on Si₀.₅Ge₀.₅(001)", "series": ["one dangling bond's passivants (at H114, a dangling bond on Si, backed by one Ge, one O and one Si) in a stack of HfO₂/SiO₂ on Si₀.₅Ge₀.₅(001), by the passivant", "Cl on the dangling bonds in a stack of HfO₂/SiO₂ on Si₀.₅Ge₀.₅(001)", "Cl, at the dangling bond that H114 leaves in a stack of HfO₂/SiO₂ on Si(001), and in stacks of the same bonding, by the channel's share of Ge"], "model": "The clean cell has 289 atoms and is 10.9 × 10.9 Å in the plane. It repeats 16 Å of Si₀.₅Ge₀.₅, 6 Å of amorphous SiO₂, 10 Å of amorphous HfO₂ and 6 Å of amorphous SiO₂, with no vacuum. The cell is a periodic stack of 16 Å of Si₀.₅Ge₀.₅(001), at Si's r²SCAN lattice in the plane, and 10 Å of amorphous HfO₂, of about 9.5 g/cm³, with 6 Å of amorphous SiO₂ between them on each side. The alloy is ordered, and its outermost plane on each face is all Si. The channel's two faces have 24 Si–O and 4 Si–H bonds, and 2 Si–Si between their own atoms. The film has just enough oxygen to close every shell. The learned potentials NEP89 and PET-MAD melted the film and cooled it over about 160 ps, with restraints that kept the faces' chosen bonds, the layers and a small dipole, and kept it from crystallising. It was chosen from several such quenches for a clean gap and a weak field in the channel, in r²SCAN, as HfO₂/SiO₂ on Si(001), whose elements were then changed. r²SCAN made and undid 12 defects in it, to let it settle, and relaxed its atoms and its period. A real interface has many local structures, and this is only one model.", "method": "Plane-wave PAW DFT in our DFT code, with waves that fade out about a cutoff of 510 eV and end at 561, the one k-point (¼, ¼, ¼) and 0.01 eV of Gaussian smearing. The meta-GGA r²SCAN and the screened hybrid HSE06 each relaxed all the atoms, at a fixed lattice. The learned potential PET-MAD, which knows no charge, relaxed 10 starts of the bare defect and 40 with the passivant, and proposed their forms. Rough neutral single points, and then the relaxed states' orbitals, suggested which charges could be stable with the Fermi level between about -1.6 and 2.5 eV on HSE06's scale below. No charge past ±4 was tried, nor past ±2 in a cell that differs from the clean one only by an O atom or an added H. r²SCAN relaxed the likeliest forms, and any that were built by rule, with the charge +1, 0 or −1 when bare and 0 with the passivant. In each charge that the passivated one held, it also relaxed any new form among the lowest two that another learned potential found from those forms and 32 or more distortions. For the passivated defect that search had two rounds, whose starts and forms are counted together, repeats included. The second had more and other distortions, and handed up to twice as many forms to r²SCAN. HSE06 relaxed the lowest of them, and further starts. Each charge's lowest state was then solved again with a free spin and a search for lower electronic states. A charge counts only if it stays at the defect, and its periodic images are removed by this study's own solution of Komsa and Pasquarello's model for layered dielectrics. The single points are only of the charges that HSE06 holds. So small a cell can't show a shallow level. A layer's band edges are calculated apart, in the same functional on a k-mesh, and lined up by the potential at its inner atoms. They are the bulk material's, and lack a thin layer's confinement, though a monolayer's are those of the lone sheet. A crystal's have r²SCAN's shift from spin–orbit coupling, which nothing else has, and a glass's lie in the tails of its bands. No energy has vibrations or temperature.", "known_errors": "Against 10 measured activation energies of H₂'s reaction with dangling bonds and of the H's loss, with zero-point terms, HSE06 was 0.35 eV off on average (16% of their size). That missed our marks, but beat predicting no change between like cases. The others' mean misses were: HISS 0.36 eV (17%), r²SCAN 0.39 eV (18%). At the Si and Ge of a channel, its barriers counted from H₂ in the gas were on average 0.33 eV too low (21%), and its energies to free an H atom 0.48 eV too high (18%). Some of the measured barriers count from H₂ dissolved in the oxide, which could move that first error by 0.1 eV (6%) either way. Those are all in Si, SiGe, SiC or SiO₂, and no other material's, passivant's or step's energy was checked. r²SCAN's anharmonic X–H stretches were on average 2.6% from 12 measured ones, some of them on free surfaces. That failed our check, as it did no better between like cases than predicting no change. Against 10 measured levels of dangling bonds at Si and SiC under SiO₂, HSE06 was 0.58 eV off on average (28% of the gap). That failed our check, as it did no better between like cases than predicting no change. On Si its +1/0 levels were on average 0.31 eV too low (28%), and its 0/−1 levels 0.13 eV too high (12%). On SiC those of a C adatom over a second-layer C, which may not be the measured centre, were 2.01 eV too high (62%). Against 46 measured levels of main-group defects in bulk crystals, placed in the middle of such stacks' channels, HSE06 gave a value for 43, and was 0.13 eV off on average (7% of the gap). That missed our marks, but beat predicting no change between like cases. Against 24 measured levels of transition metals placed likewise, HSE06 was 0.18 eV off on average (13% of the gap). That passed our check. Against 9 measured levels in insulators, which are less surely assigned, HSE06 gave a value for 7, and was 0.54 eV off on average (8% of the insulator's calculated gap), mostly too low. That missed our marks, but beat predicting no change between like cases. Against 36 measured valence offsets at insulators, HSE06 was 0.73 eV off on average (36% of their size), mostly too low. That missed our marks, but beat predicting no change between like cases. HSE06's isotropic hyperfine couplings were a median of 22% from 9 measured ones. That missed our marks, but beat predicting no change between like cases. This stack's HSE06 barrier for holes from amorphous HfO₂ into amorphous SiO₂, as a mean over its interfaces, is 0.54 eV (53%) under the median of 2 laboratories' measurements. This stack's HSE06 barrier for electrons from Si₀.₅Ge₀.₅ into amorphous SiO₂, as a mean over its interfaces, is 0.75 eV (24%) under one laboratory's measurement. A 4×4 k-mesh moved r²SCAN's formation energies of seven defects by up to 0.03 eV (about 1%) in a stack on Si that is 12 Å wide, and a Si vacancy's by 0.18 eV (about 5%) in one of 11 Å. The search for forms had one round unless the method says two, and it can miss a lower one, above all in a glass. After one round, a harder search put some charge over 0.1 eV lower in r²SCAN in 18 of 70 random defects, by 0.55 eV on average (19% of those formation energies) and up to 1.3. After two, a third round did so in 8 of 50 others, by 0.47 eV on average (23% of those formation energies) and up to 1.0. A state with fewer than two unpaired electrons had our DFT code's light search for lower electronic states, and its standard one lowered none of 180 such states. In 139 defects, VASP's r²SCAN levels on the same structures differed by 0.02 eV on average (0.8% of the first layer's HSE06 gap). In 73 cases drawn at random, a wider search from another seed found a passivated form over 0.1 eV lower in r²SCAN for 21, by up to 3.44 eV (74% of its binding energy). In 69 cases, VASP's r²SCAN binding energy on the same structures differed by 0.03 eV on average (0.5%).", "notes": ["The stack was built round an H atom at this site, so a larger passivant may have less room than one that was there as the insulator grew.", "In each charge the search preferred forms in which the passivant stays as a cap on that atom. One with other bonds can be lower.", "Bare: At a level outside the gap of Si₀.₅Ge₀.₅, one of the two charges would in time give its carrier to those bands. It stays at the defect here, since this thin cell's gap is wider or its own atoms hold it.", "With the passivant: No other charge was run, as no form had an orbital at the defect that could take one in that range. This cell can't show a shallow level.", "With the passivant: The defect may have further levels in its own layer's wider gap, since a charge whose orbital lies in the bands of Si₀.₅Ge₀.₅ can't be kept on it here."], "conventions": "Edges, levels and orbitals count from each functional's own valence edge of Si₀.₅Ge₀.₅, where that layer comes nearest to the bare defect. A built-in field makes that edge vary with depth, which moves any energy that changes the charge. A binding energy is what it takes to remove the passivant, and a reaction energy is negative where passivation gives energy off. An energy at an edge or at mid-gap has the Fermi level there in Si₀.₅Ge₀.₅, and each defect in its lowest held charge. Atoms keep their numbers in the clean stack, added ones follow those, and z runs across the layers. Each near atom is at its periodic image nearest the defect, so a bond may cross the cell's edge. An IAO charge is an atom's charge in our DFT code's intrinsic atomic orbitals.", "band_edges_eV": {"HSE06": {"Si₀.₅Ge₀.₅": {"valence": 0.0, "conduction": 0.74}, "amorphous HfO₂": {"valence": -3.73, "conduction": 1.82}, "amorphous SiO₂": {"valence": -4.29, "conduction": 3.18}}, "HISS": {"Si₀.₅Ge₀.₅": {"valence": 0.0, "conduction": 0.98}, "amorphous HfO₂": {"valence": -4.19, "conduction": 2.17}, "amorphous SiO₂": {"valence": -4.85, "conduction": 3.7}}, "TASK": {"Si₀.₅Ge₀.₅": {"valence": 0.0, "conduction": 0.72}, "amorphous HfO₂": {"valence": -3.48, "conduction": 1.83}, "amorphous SiO₂": {"valence": -4.07, "conduction": 4.43}}, "r²SCAN": {"Si₀.₅Ge₀.₅": {"valence": 0.0, "conduction": 0.42}, "amorphous HfO₂": {"valence": -3.21, "conduction": 1.24}, "amorphous SiO₂": {"valence": -3.66, "conduction": 2.7}}, "G₀W₀ from HSE06, in the bulk crystal, on HSE06's scale, with no like correction to the defect's levels": {"known_error": "G₀W₀'s edges aren't shown to be better than the hybrids'. It has no vertex terms or vibrations, its gap of Si is 1.41 eV, or 26% over the 1.12 measured at room temperature, and a start from r²SCAN made seven crystals' gaps 6 to 15% narrower.", "Si₀.₅Ge₀.₅": {"valence": -0.55, "conduction": 0.43}}}, "binding_energy_eV": {"against a free Cl atom": {"with both in charge 0": {"HSE06": 4.36, "HISS": 4.41, "r²SCAN": 4.49}, "at the valence edge": {"HSE06": 4.36, "HISS": 4.41, "r²SCAN": 4.49}, "at mid-gap": {"HSE06": 4.36, "HISS": 4.41, "r²SCAN": 4.49}, "at the conduction edge": {"HSE06": 4.13, "HISS": 4.26, "r²SCAN": 4.37}}}, "reaction_energy_at_mid-gap_eV": {"exchanging atoms with Cl₂ molecules": {"HSE06": -3.05, "HISS": -3.2, "r²SCAN": -3.19}, "from HCl, giving off 1/2 H₂": {"HSE06": -2.07, "HISS": -2.18, "r²SCAN": -2.22}}, "effect on the gap of Si₀.₅Ge₀.₅": {"bare, it has a deep level in the gap; with the passivant, it is neutral across the gap": ["HSE06", "HISS", "r²SCAN"]}, "lowest_held_charges_as_the_Fermi_level_rises_through_that_gap": {"bare": {"HSE06": ["0", "−1"], "HISS": ["0", "−1"], "TASK": ["0", "−1"], "r²SCAN": ["0", "−1"]}, "passivated": {"HSE06": ["0"], "HISS": ["0"], "r²SCAN": ["0"]}}, "charge_transition_levels_eV": {"bare": {"+1/0": {"HSE06": -0.17, "HISS": -0.09, "TASK": -0.56, "r²SCAN": -0.39}, "0/−1": {"HSE06": 0.51, "HISS": 0.84, "TASK": 0.29, "r²SCAN": 0.31}}, "passivated": "No deep level was found."}, "agreement_of_the_functionals": {"spread_of_the_binding_energy_at_mid-gap": "0.13 eV, or 3% of HSE06's binding energy", "all_give_the_reaction_with_the_elements_one_sign": true, "all_give_one_effect_on_the_gap": true}, "bare_at_mid-gap_in_HSE06": [{"charge": "0", "net_spin_moment_mu_B": 1, "atoms": [{"atom": "Si4", "bonds_angstrom": {"O110": 1.639, "Si10": 2.334, "Ge15": 2.376}, "bond_angles_degrees": [102.1, 103.4, 112.8], "iao_charge": 0.55, "iao_charge_in_the_clean_stack": 0.72}], "largest_move_of_a_host_atom_angstrom": {"within 5 Å": 0.03, "beyond": 0.01}, "hirshfeld_spins": {"Si4": 0.58}, "hyperfine_couplings_MHz": [{"atom": "Si4", "isotope": "Si-29", "isotropic": -466.3, "principal_values": [-593.5, -404.2, -401.1]}, {"atom": "Si10", "isotope": "Si-29", "isotropic": -42.8, "principal_values": [-62.0, -34.0, -32.4]}, {"atom": "O110", "isotope": "O-17", "isotropic": -28.3, "principal_values": [-44.9, -20.4, -19.6]}, {"atom": "Ge15", "isotope": "Ge-73", "isotropic": -19.1, "principal_values": [-24.7, -16.7, -16.0]}], "localised_orbitals": [{"eV": -0.63, "spin": "up", "filling": 1.0, "share_on_the_near_atoms": 0.67, "largest_shares": {"Si4": 0.35, "Si10": 0.07, "Ge15": 0.06}}, {"eV": 1.04, "spin": "down", "filling": 0.0, "share_on_the_near_atoms": 0.66, "largest_shares": {"Si4": 0.36, "Si10": 0.07, "Ge15": 0.06}}], "included_correction_for_periodic_images_eV": 0.0}], "passivated_in_HSE06": [{"charge": "0", "net_spin_moment_mu_B": 0, "atoms": [{"atom": "Cl290", "bonds_angstrom": {"Si4": 2.06}, "iao_charge": -0.29}, {"atom": "Si4", "bonds_angstrom": {"O110": 1.617, "Cl290": 2.06, "Si10": 2.332, "Ge15": 2.364}, "bond_angles_degrees": [102.4, 104.9, 105.7, 110.9, 113.6, 117.8], "iao_charge": 0.87, "iao_charge_in_the_clean_stack": 0.72}], "new_bonds_angstrom": {"Si4–Cl290": 2.06}, "largest_move_of_a_host_atom_angstrom": {"within 5 Å": 0.12, "beyond": 0.04}, "included_correction_for_periodic_images_eV": 0.0, "near_atoms_angstrom": {"Cl290": [0.39, 0.28, -0.91], "Si4": [-0.39, -0.28, 0.91], "O110": [-1.55, -1.35, 0.56], "Ge15": [1.21, -1.45, 2.19], "Si10": [-1.56, 1.33, 2.13], "O155": [-2.04, -1.64, -2.6], "O115": [2.73, 2.47, -0.38], "Si3": [-2.48, -2.64, 0.92], "O152": [0.78, 3.26, -1.93], "Si7": [2.83, -2.69, 0.99], "O117": [2.45, -3.32, -0.46], "Si1": [-2.79, 2.98, 0.91], "Si185": [2.39, 2.91, -1.88], "O113": [-2.61, -3.39, -0.52], "O199": [2.84, 1.74, -2.88], "Si18": [-0.14, 2.62, 3.55], "Ge23": [2.61, -0.05, 3.59], "Ge19": [-2.85, -0.14, 3.53], "Ge20": [-0.09, -2.83, 3.69]}}], "run_times": ["r²SCAN relaxation in our DFT code, 4 runs (288 to 289 atoms): 192 to 711 s each on 16 vCPUs (AMD EPYC, Intel Xeon).", "search of the defect's forms with the learned potential PET-MAD, 3 runs (288 to 289 atoms): 231 to 421 s each on 16 vCPUs (AMD EPYC).", "r²SCAN single point with a search for lower states in our DFT code, 4 runs (288 to 289 atoms): 332 to 680 s each on 32 vCPUs (AMD EPYC, Intel Xeon).", "r²SCAN rough single points on the proposed forms in our DFT code, 2 runs (288 to 289 atoms): 182 to 208 s each on 16 vCPUs (Intel Xeon, Intel Xeon 6975P-C).", "r²SCAN relaxation in our DFT code (288 atoms): 254 s on 32 vCPUs (AMD EPYC).", "HSE06 relaxation in our DFT code, 4 runs (288 to 289 atoms): 27 to 48 s each on one H200.", "HSE06 single point with a search for lower states in our DFT code, 4 runs (288 to 289 atoms): 78 to 83 s each on one H200.", "HISS single point with a search for lower states in our DFT code, 4 runs (288 to 289 atoms): 95 to 116 s each on one H200.", "TASK single point with a search for lower states in our DFT code, 4 runs (288 to 289 atoms): 223 to 632 s each on 32 vCPUs (AMD EPYC).", "r²SCAN relaxation in our DFT code, 2 runs (289 atoms): 15 to 19 s each on one H100.", "relaxations with a learned potential, and not DFT, 2 runs (289 atoms): 8 to 14 s each on one shared H100.", "r²SCAN single point with a search for lower states in our DFT code (289 atoms): 22 s on one H100.", "HSE06 relaxation in our DFT code (289 atoms): 28 s on one H100.", "HSE06 single point with a search for lower states in our DFT code (289 atoms): 87 s on one H100.", "HISS single point with a search for lower states in our DFT code (289 atoms): 110 s on one H100."]}